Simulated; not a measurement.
{"formula": "Mg5Ti13O30", "space_group": "Cm", "property": "electric field gradients and quadrupole couplings", "method": {"name": "r²SCAN+U (U = 1.4 eV on Ti)", "program": "dft", "known_error": "In our tests on 74 crystals, none a known magnet or with a U, 83 quadrupole couplings lay typically 10% from the measured ones, but small ones can be far off, and in four salts with nearly degenerate d orbitals Fe's Mössbauer splittings were mostly 1.6 to 3 times too large."}, "notes": ["The gradients are for atoms at rest. Vzz is the tensor's principal value of largest size. A coupling is the size of eQVzz/h, for the isotope's tabulated quadrupole moment Q (Stone, IAEA, INDC(NDS)-0833, 2021). A site's number counts its element's sites in the structure's order.", "The gradients are those of the magnetic state, whose order, uneven filling of the orbitals or slight distortion can give a site a gradient or an asymmetry that the structure's symmetry forbids. Where it makes a site's atoms differ, the largest is given. An NQR line leaves out the hyperfine field of that order, which would split it.", "The remaining notes are on the crystal's structure and ground state.", "r²SCAN+U can choose the wrong magnetic order, or give one to a crystal that really has none.", "A U can give moments to a compound with one d electron that really has none, as it does the metal SrVO₃, and VO₂, whose ions really pair.", "With a U, an order of the d orbitals can distort a crystal far more than it really does."], "caution": "Some of these results are doubtful; see the notes after them.", "values": {"sites": {"Mg1": {"Vzz_1e21_V_per_m2": 0.25, "asymmetry": 0.71, "isotope": "25Mg", "quadrupole_coupling_size_MHz": 1.23, "highest_NQR_line_MHz": 0.34}, "Mg2": {"Vzz_1e21_V_per_m2": 0.45, "asymmetry": 0.34, "isotope": "25Mg", "quadrupole_coupling_size_MHz": 2.17, "highest_NQR_line_MHz": 0.637}, "Mg3": {"Vzz_1e21_V_per_m2": 0.33, "asymmetry": 0.68, "isotope": "25Mg", "quadrupole_coupling_size_MHz": 1.61, "highest_NQR_line_MHz": 0.448}, "Mg4": {"Vzz_1e21_V_per_m2": 0.29, "asymmetry": 0.13, "isotope": "25Mg", "quadrupole_coupling_size_MHz": 1.38, "highest_NQR_line_MHz": 0.414}, "Mg5": {"Vzz_1e21_V_per_m2": -0.47, "asymmetry": 0.98, "isotope": "25Mg", "quadrupole_coupling_size_MHz": 2.27, "highest_NQR_line_MHz": 0.602}, "Mg6": {"Vzz_1e21_V_per_m2": -0.24, "asymmetry": 0.34, "isotope": "25Mg", "quadrupole_coupling_size_MHz": 1.17, "highest_NQR_line_MHz": 0.343}, "Mg7": {"Vzz_1e21_V_per_m2": 0.13, "asymmetry": 0.42, "isotope": "25Mg", "quadrupole_coupling_size_MHz": 0.625, "highest_NQR_line_MHz": 0.182}, "Ti1": {"Vzz_1e21_V_per_m2": 7.78, "asymmetry": 0.35, "Vzz_axis": "at 42° to its shortest bond (to O)", "isotope": "49Ti", "quadrupole_coupling_size_MHz": 46.4, "highest_NQR_line_MHz": 9.83}, "Ti2": {"Vzz_1e21_V_per_m2": 8.61, "asymmetry": 0.26, "Vzz_axis": "at 43° to its shortest bond (to O)", "isotope": "49Ti", "quadrupole_coupling_size_MHz": 51.4, "highest_NQR_line_MHz": 10.9}, "Ti3": {"Vzz_1e21_V_per_m2": -2.83, "asymmetry": 0.54, "Vzz_axis": "towards a neighbouring O", "isotope": "49Ti", "quadrupole_coupling_size_MHz": 16.9, "highest_NQR_line_MHz": 3.51}, "Ti4": {"Vzz_1e21_V_per_m2": 1.41, "asymmetry": 0.31, "Vzz_axis": "at 49° to its shortest bond (to O)", "isotope": "49Ti", "quadrupole_coupling_size_MHz": 8.41, "highest_NQR_line_MHz": 1.79}, "Ti5": {"Vzz_1e21_V_per_m2": 1.83, "asymmetry": 0.59, "Vzz_axis": "towards a neighbouring O", "isotope": "49Ti", "quadrupole_coupling_size_MHz": 10.9, "highest_NQR_line_MHz": 2.26}, "Ti6": {"Vzz_1e21_V_per_m2": -0.51, "asymmetry": 0.86, "Vzz_axis": "at 51° to its shortest bond (to O)", "isotope": "49Ti", "quadrupole_coupling_size_MHz": 3.03, "highest_NQR_line_MHz": 0.599}, "Ti7": {"Vzz_1e21_V_per_m2": 1.54, "asymmetry": 0.5, "Vzz_axis": "at 50° to its shortest bond (to O)", "isotope": "49Ti", "quadrupole_coupling_size_MHz": 9.19, "highest_NQR_line_MHz": 1.92}, "Ti8": {"Vzz_1e21_V_per_m2": -2.24, "asymmetry": 0.94, "Vzz_axis": "towards a neighbouring O", "isotope": "49Ti", "quadrupole_coupling_size_MHz": 13.4, "highest_NQR_line_MHz": 2.59}, "Ti9": {"Vzz_1e21_V_per_m2": 1.68, "asymmetry": 0.66, "Vzz_axis": "along b", "isotope": "49Ti", "quadrupole_coupling_size_MHz": 10.0, "highest_NQR_line_MHz": 2.05}, "Ti10": {"Vzz_1e21_V_per_m2": 1.97, "asymmetry": 0.77, "Vzz_axis": "at 80° to its shortest bond (to O)", "isotope": "49Ti", "quadrupole_coupling_size_MHz": 11.8, "highest_NQR_line_MHz": 2.36}, "Ti11": {"Vzz_1e21_V_per_m2": 1.92, "asymmetry": 0.16, "Vzz_axis": "at 50° to its shortest bond (to O)", "isotope": "49Ti", "quadrupole_coupling_size_MHz": 11.5, "highest_NQR_line_MHz": 2.45}, "Ti12": {"Vzz_1e21_V_per_m2": 5.5, "asymmetry": 0.41, "Vzz_axis": "at 16° to its shortest bond (to O)", "isotope": "49Ti", "quadrupole_coupling_size_MHz": 32.8, "highest_NQR_line_MHz": 6.92}, "Ti13": {"Vzz_1e21_V_per_m2": 1.57, "asymmetry": 0.65, "Vzz_axis": "at 69° to its shortest bond (to O)", "isotope": "49Ti", "quadrupole_coupling_size_MHz": 9.38, "highest_NQR_line_MHz": 1.92}, "Ti14": {"Vzz_1e21_V_per_m2": 1.46, "asymmetry": 0.35, "Vzz_axis": "at 66° to its shortest bond (to O)", "isotope": "49Ti", "quadrupole_coupling_size_MHz": 8.72, "highest_NQR_line_MHz": 1.84}, "O1": {"Vzz_1e21_V_per_m2": -2.6, "asymmetry": 0.81, "isotope": "17O", "quadrupole_coupling_size_MHz": 1.61, "highest_NQR_line_MHz": 0.438}, "O2": {"Vzz_1e21_V_per_m2": -1.21, "asymmetry": 0.59, "isotope": "17O", "quadrupole_coupling_size_MHz": 0.749, "highest_NQR_line_MHz": 0.212}, "O3": {"Vzz_1e21_V_per_m2": -1.12, "asymmetry": 0.57, "isotope": "17O", "quadrupole_coupling_size_MHz": 0.692, "highest_NQR_line_MHz": 0.196}, "O4": {"Vzz_1e21_V_per_m2": -2.76, "asymmetry": 0.71, "isotope": "17O", "quadrupole_coupling_size_MHz": 1.71, "highest_NQR_line_MHz": 0.474}, "O5": {"Vzz_1e21_V_per_m2": -0.68, "asymmetry": 0.31, "isotope": "17O", "quadrupole_coupling_size_MHz": 0.421, "highest_NQR_line_MHz": 0.124}, "O6": {"Vzz_1e21_V_per_m2": -0.96, "asymmetry": 0.54, "isotope": "17O", "quadrupole_coupling_size_MHz": 0.594, "highest_NQR_line_MHz": 0.17}, "O7": {"Vzz_1e21_V_per_m2": 0.36, "asymmetry": 0.33, "isotope": "17O", "quadrupole_coupling_size_MHz": 0.221, "highest_NQR_line_MHz": 0.065}, "O8": {"Vzz_1e21_V_per_m2": -0.31, "asymmetry": 0.31, "isotope": "17O", "quadrupole_coupling_size_MHz": 0.195, "highest_NQR_line_MHz": 0.057}, "O9": {"Vzz_1e21_V_per_m2": 2.62, "asymmetry": 0.68, "isotope": "17O", "quadrupole_coupling_size_MHz": 1.62, "highest_NQR_line_MHz": 0.452}, "O10": {"Vzz_1e21_V_per_m2": 2.51, "asymmetry": 0.95, "isotope": "17O", "quadrupole_coupling_size_MHz": 1.55, "highest_NQR_line_MHz": 0.414}, "O11": {"Vzz_1e21_V_per_m2": 2.64, "asymmetry": 0.86, "isotope": "17O", "quadrupole_coupling_size_MHz": 1.64, "highest_NQR_line_MHz": 0.443}, "O12": {"Vzz_1e21_V_per_m2": 2.7, "asymmetry": 0.81, "isotope": "17O", "quadrupole_coupling_size_MHz": 1.67, "highest_NQR_line_MHz": 0.456}, "O13": {"Vzz_1e21_V_per_m2": 0.4, "asymmetry": 0.74, "isotope": "17O", "quadrupole_coupling_size_MHz": 0.251, "highest_NQR_line_MHz": 0.069}, "O14": {"Vzz_1e21_V_per_m2": 0.45, "asymmetry": 0.3, "isotope": "17O", "quadrupole_coupling_size_MHz": 0.281, "highest_NQR_line_MHz": 0.083}, "O15": {"Vzz_1e21_V_per_m2": -2.47, "asymmetry": 0.8, "isotope": "17O", "quadrupole_coupling_size_MHz": 1.53, "highest_NQR_line_MHz": 0.418}, "O16": {"Vzz_1e21_V_per_m2": 0.183, "asymmetry": 0.55, "isotope": "17O", "quadrupole_coupling_size_MHz": 0.113, "highest_NQR_line_MHz": 0.032}, "O17": {"Vzz_1e21_V_per_m2": -0.36, "asymmetry": 0.95, "isotope": "17O", "quadrupole_coupling_size_MHz": 0.224, "highest_NQR_line_MHz": 0.06}, "O18": {"Vzz_1e21_V_per_m2": 1.79, "asymmetry": 0.3, "isotope": "17O", "quadrupole_coupling_size_MHz": 1.11, "highest_NQR_line_MHz": 0.327}, "O19": {"Vzz_1e21_V_per_m2": 1.48, "asymmetry": 0.68, "isotope": "17O", "quadrupole_coupling_size_MHz": 0.913, "highest_NQR_line_MHz": 0.255}, "O20": {"Vzz_1e21_V_per_m2": -2.0, "asymmetry": 0.78, "isotope": "17O", "quadrupole_coupling_size_MHz": 1.24, "highest_NQR_line_MHz": 0.339}, "O21": {"Vzz_1e21_V_per_m2": 2.77, "asymmetry": 0.76, "isotope": "17O", "quadrupole_coupling_size_MHz": 1.71, "highest_NQR_line_MHz": 0.471}, "O22": {"Vzz_1e21_V_per_m2": 0.35, "asymmetry": 0.5, "isotope": "17O", "quadrupole_coupling_size_MHz": 0.218, "highest_NQR_line_MHz": 0.063}, "O23": {"Vzz_1e21_V_per_m2": 0.41, "asymmetry": 0.79, "isotope": "17O", "quadrupole_coupling_size_MHz": 0.254, "highest_NQR_line_MHz": 0.069}, "O24": {"Vzz_1e21_V_per_m2": -2.05, "asymmetry": 0.8, "isotope": "17O", "quadrupole_coupling_size_MHz": 1.27, "highest_NQR_line_MHz": 0.347}, "O25": {"Vzz_1e21_V_per_m2": 0.27, "asymmetry": 0.79, "isotope": "17O", "quadrupole_coupling_size_MHz": 0.168, "highest_NQR_line_MHz": 0.046}, "O26": {"Vzz_1e21_V_per_m2": -0.33, "asymmetry": 0.68, "isotope": "17O", "quadrupole_coupling_size_MHz": 0.205, "highest_NQR_line_MHz": 0.057}, "O27": {"Vzz_1e21_V_per_m2": 2.56, "asymmetry": 0.74, "isotope": "17O", "quadrupole_coupling_size_MHz": 1.58, "highest_NQR_line_MHz": 0.436}, "O28": {"Vzz_1e21_V_per_m2": 2.54, "asymmetry": 0.85, "isotope": "17O", "quadrupole_coupling_size_MHz": 1.57, "highest_NQR_line_MHz": 0.426}, "O29": {"Vzz_1e21_V_per_m2": -1.9, "asymmetry": 0.88, "isotope": "17O", "quadrupole_coupling_size_MHz": 1.17, "highest_NQR_line_MHz": 0.317}, "O30": {"Vzz_1e21_V_per_m2": 2.66, "asymmetry": 0.75, "isotope": "17O", "quadrupole_coupling_size_MHz": 1.65, "highest_NQR_line_MHz": 0.455}, "O31": {"Vzz_1e21_V_per_m2": 1.44, "asymmetry": 0.23, "isotope": "17O", "quadrupole_coupling_size_MHz": 0.893, "highest_NQR_line_MHz": 0.265}, "O32": {"Vzz_1e21_V_per_m2": 1.45, "asymmetry": 0.71, "isotope": "17O", "quadrupole_coupling_size_MHz": 0.895, "highest_NQR_line_MHz": 0.248}, "O33": {"Vzz_1e21_V_per_m2": -2.67, "asymmetry": 0.69, "isotope": "17O", "quadrupole_coupling_size_MHz": 1.65, "highest_NQR_line_MHz": 0.46}}}, "structure": {"cell": {"a": 10.448, "b": 20.053, "c": 10.575, "beta": 96.41}, "sites": [["Mg", "2a", 0, 0, 0], ["Mg", "2a", 0.1641, 0, 0.3317], ["Mg", "2a", 0.4993, 0, 0.0011], ["Mg", "2a", 0.6648, 0, 0.3319], ["Mg", "4b", 0.1564, 0.2499, 0.535], ["Mg", "4b", 0.3246, 0.2501, 0.8707], ["Mg", "4b", 0.4904, 0.2499, 0.2038], ["Ti", "2a", 0.3337, 0, 0.6664], ["Ti", "2a", 0.8334, 0, 0.667], ["Ti", "4b", 0.0482, 0.3419, 0.9787], ["Ti", "4b", 0.0491, 0.1587, 0.9808], ["Ti", "4b", 0.1067, 0.0936, 0.5546], ["Ti", "4b", 0.1068, 0.4064, 0.5544], ["Ti", "4b", 0.2162, 0.3415, 0.3111], ["Ti", "4b", 0.2168, 0.1581, 0.3132], ["Ti", "4b", 0.2722, 0.4068, 0.8923], ["Ti", "4b", 0.2729, 0.0933, 0.8927], ["Ti", "4b", 0.3807, 0.3398, 0.6474], ["Ti", "4b", 0.3834, 0.1586, 0.6464], ["Ti", "4b", 0.4381, 0.4089, 0.2232], ["Ti", "4b", 0.4389, 0.0913, 0.2246], ["O", "2a", 0.0093, 0, 0.1941], ["O", "2a", 0.1793, 0, 0.5301], ["O", "2a", 0.3442, 0, 0.8598], ["O", "2a", 0.5088, 0, 0.1953], ["O", "2a", 0.6826, 0, 0.529], ["O", "2a", 0.8438, 0, 0.8606], ["O", "4b", 0.0327, 0.1808, 0.5877], ["O", "4b", 0.0379, 0.3203, 0.584], ["O", "4b", 0.0643, 0.0917, 0.3731], ["O", "4b", 0.0671, 0.4076, 0.3717], ["O", "4b", 0.0871, 0.3444, 0.1637], ["O", "4b", 0.088, 0.1553, 0.1648], ["O", "4b", 0.1227, 0.4315, 0.9501], ["O", "4b", 0.1237, 0.0687, 0.9509], ["O", "4b", 0.1463, 0.2511, 0.3398], ["O", "4b", 0.1992, 0.1816, 0.9193], ["O", "4b", 0.1997, 0.3188, 0.9183], ["O", "4b", 0.2357, 0.0913, 0.7057], ["O", "4b", 0.2371, 0.4085, 0.7059], ["O", "4b", 0.2489, 0.1563, 0.4947], ["O", "4b", 0.2583, 0.346, 0.4952], ["O", "4b", 0.2881, 0.4317, 0.2806], ["O", "4b", 0.289, 0.0685, 0.2846], ["O", "4b", 0.3099, 0.2531, 0.6746], ["O", "4b", 0.3664, 0.3189, 0.2519], ["O", "4b", 0.3667, 0.1812, 0.2538], ["O", "4b", 0.3991, 0.0925, 0.0399], ["O", "4b", 0.4001, 0.4067, 0.0386], ["O", "4b", 0.421, 0.1573, 0.836], ["O", "4b", 0.4228, 0.3444, 0.8314], ["O", "4b", 0.4578, 0.4334, 0.618], ["O", "4b", 0.4588, 0.0652, 0.6161], ["O", "4b", 0.4803, 0.2511, 0.0092]], "relaxed_in": "r²SCAN+U (U = 1.4 eV on Ti)", "starting_structure": "a calculated one from the Materials Project"}, "ground_state": {"method": "r²SCAN+U", "program": "dft", "energy_above_hull_meV_per_atom": 0, "magnetic_order": "ferromagnetic", "kind_of_order_is_decided_in_this_method": false}, "notes_on_the_results": {"notes": ["Where the asymmetry is near 1, Vzz's sign and axis say little.", "The remaining notes are on the crystal's structure and ground state.", "The crystal's relaxation began in space group Pm with 48 atoms in the primitive cell, and didn't keep that symmetry.", "The magnetic order is undecided, since the lowest states are too close to rank with confidence.", "The electrons with a U may settle in several states, and this is the lowest that a search found in this cell."]}, "run_times": {"this_property": ["r²SCAN+U single point with electric field gradients (96 atoms, 36 k-points, spin-polarised): 12 min on 16 vCPUs (AMD EPYC)."]}}